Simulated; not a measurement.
{"what": "Modifying a surface, as before an etch: added Cl, on bare Ag(111)", "coverage": "1 Cl atom in the cell, which is 1.2 per nm², or 1/12 for each (1×1) cell of the unreconstructed face", "series": "The coverage changes, through 1, 3, 4, 6, 9, 12 and 18 in the cell.", "method": "Plane-wave PAW DFT in our DFT code, with a smooth cutoff centred on 570 eV, a shifted 4×4 mesh, a dipole correction, and Gaussian smearing of 0.2 eV, extrapolated to zero. Slabs and gases were relaxed in r²SCAN+rVV10. RPBE and rev-vdW-DF2 are single points on the r²SCAN+rVV10 structures and lattice, and of those only rev-vdW-DF2 has dispersion. The cell keeps the untreated lattice, so a modified layer can be strained. Energies have no zero-point, thermal or spin–orbit terms, and none is a barrier. Each slab's energy had a search for lower electronic states, spin-polarised ones included. Each gas is the lowest of a few shapes, in each functional's own lowest spin, which needn't be the measured ground state.", "starting_surface": "Ag₆₀, over 86.3 Å². The slab was cut from the bulk crystal, with 5 atomic layers. The lowest 2 are held at the bulk's places.", "search": "Basin hopping with short anneals, on the learned potentials PET-MAD-XS and PET-MAD-S (1.6), which have no spin, tried 8,313 structures, with the added atoms on the surface, in its bonds and beneath it. The lowest structures with other added elements were also tried here, first on a learned potential. The surface's own atoms could move, but none was added or lost. A structure didn't count if a molecule had come off, if two like added atoms had bonded, if one lay among the held atoms, or if it stood over 6 Å above the starting top. DFT calculated 3 of them and relaxed 3, with PET-MAD-S choosing the optimiser's steps. DFT ranked them without spin, apart from the few that had a search for lower states. The lowest in this cell needn't be the real surface's form, nor one that it can reach.", "known_errors": "This kind's check against measurements passed for structures, and missed for energies and levels. In r²SCAN+rVV10, 25 bond lengths of adatoms on metals, Si and Ge were off by a mean 1.3% (0.03 Å), and the commonest site was right in all 30 layers, though for I on Ni(100) the lowest structure was a rebuilt one, and not the measured overlayer. It overbound H, O, Cl and I on metals by a mean 12% of the bond to the free atom (0.41 eV in 14 cases, against a mark of 8%), and by 28% in the four with a halogen. On those 14, rev-vdW-DF2 erred by 12% and RPBE by 5%. They take the lowest calculated coverage, which can be below the measured one. In r²SCAN+rVV10, eight changes of a work function, ionisation energy or electron affinity were off by a mean 38% (0.51 eV, against a mark of 25%), and 11 of 12 measured signs were right. The largest error was 87% (2.6 eV), for O on diamond, where the search found a rebuilt layer that the real surface needn't have. Against nine measured enthalpies of reactions among main-group gases, the bare electronic energies were off by a mean 2% (0.16 eV) in r²SCAN+rVV10, 8% in RPBE, 5% in rev-vdW-DF2 and 2% in HSE06. Against four of tungsten's fluorides, which also lack spin–orbit coupling, r²SCAN+rVV10 overbound by a mean 7% (0.9 eV). Removal energies haven't been checked against measurements, and aren't etch rates. They can jump by several eV between coverages, with how well the hole heals. Of about 1,600 whose remaining atoms another calculation also reached, a fifth were over 10% lower with the rest in its lowest known form. RPBE's removal energies can be far below the others'. In one test each on Si, TiN and HfO₂, relaxing the slabs in RPBE at its own volume raised them by 1, 5 and 19% (up to 0.65 eV), which closed under a fifth of that difference. A second search, twice as hard and from another seed, ended over 0.05 eV a cell above or below the first in 3 of 78 plain overlayers, and in 33 of 76 rebuilt layers. Those 33 differed by a median 3% of the mean reaction energy (0.04 eV), and four by over 10%. On the same structures and one k-point, VASP differed from our DFT code by a mean 0.7% in both 173 reaction energies (0.01 eV) and 100 removal energies (0.03 eV). ", "lowest_structure_in_r²SCAN+rVV10": "The added atoms lie on the surface, and break none of its back bonds.", "reaction_energies_eV (negative is downhill)": [{"reaction": "1/2 Cl₂(g) → Cl(surface)", "mean_from_the_starting_surface": {"r²SCAN+rVV10": -2.04, "rev-vdW-DF2": -1.65}, "methods_on_its_sign": "they agree"}, {"reaction": "Cl(g) → Cl(surface)", "mean_from_the_starting_surface": {"r²SCAN+rVV10": -3.35, "rev-vdW-DF2": -3.07}, "methods_on_its_sign": "they agree"}, {"reaction": "HCl(g) → Cl(surface) + 1/2 H₂(g)", "mean_from_the_starting_surface": {"r²SCAN+rVV10": -1.08, "rev-vdW-DF2": -0.79}, "methods_on_its_sign": "they agree"}], "taking_off_an_atom": {"about": "The energy to take one atom of the surface into the gas, alone or with ligands from within 5 Å. PET-MAD-S ranked up to 12 unlike atoms that have enough within that reach, mostly with only their own and the nearest others, and DFT relaxed what the easiest of those left behind. That had no further search, so each value is an upper bound on its reaction's energy in this cell. A lone atom was taken from a modified site. Bonds and moves are net changes, since a like atom can drop into the hole. Only these products were tried.", "from_this_surface": [{"leaves_as": "Ag(g)", "its_unpaired_electrons_in_r²SCAN+rVV10": 1, "energy_eV": {"r²SCAN+rVV10": 3.66, "RPBE": 2.31, "rev-vdW-DF2": 3.2}, "methods_on_the_sign": "they agree", "bonds_cut": {"Ag–Ag": 9, "Ag–Cl": 1}, "atoms_tried": 1, "largest_move_of_the_rest_Å": 1.37}, {"leaves_as": "AgCl(g)", "its_unpaired_electrons_in_r²SCAN+rVV10": 0, "energy_eV": {"r²SCAN+rVV10": 3.94, "RPBE": 2.04, "rev-vdW-DF2": 3.3}, "methods_on_the_sign": "they agree", "bonds_cut": {"Ag–Ag": 9, "Ag–Cl": 3}, "its_ligands": "It had none of its 1 ligand, and took 1 from other atoms.", "atoms_tried": 3, "largest_move_of_the_rest_Å": 0.1}], "from_the_starting_surface": [{"leaves_as": "Ag(g)", "its_unpaired_electrons_in_r²SCAN+rVV10": 1, "energy_eV": {"r²SCAN+rVV10": 3.88, "RPBE": 2.57, "rev-vdW-DF2": 3.41}, "methods_on_the_sign": "they agree", "bonds_cut": {"Ag–Ag": 9}, "atoms_tried": 1, "largest_move_of_the_rest_Å": 0.06}]}, "the_modified_layer": {"about": "All in r²SCAN+rVV10, as means over each group. For the surface's own atoms, two numbers are the values before and after the modification. Bonds are judged by distance. A back bond joins two of the starting surface's atoms, other than H and terminal groups, and counts as broken once it's 25% longer or another atom has gone into it. ICOHP (more negative for a stronger covalent bond, and not a bond energy) and the bond order ICOBI come from our DFT code's own, still provisional projection, and compare only between bonds of the same elements. Bader's charges are left out where their basins are in doubt. Löwdin's depend on the projection, and show only trends.", "added_atoms": [{"atoms": "1 Cl, bonded to 3 Ag, in an fcc hollow", "height_over_those_Å": 1.97, "Bader_charge_e": -0.56, "Löwdin_charge_e": -0.56, "Cl–Ag": {"length_Å": 2.627, "ICOHP_eV": -0.89, "ICOBI": 0.14}}], "lowest_and_highest_added_atom_over_the_starting_top_Å": [1.98, 1.98], "mean_distance_to_the_nearest_like_added_atom_Å": {"Cl": 9.99}, "the_surface's_atoms": [{"atoms": "3 Ag, bonded to 1 Cl of the added atoms", "rise_Å": 0.01, "Bader_charge_e": [-0.02, 0.12], "change_of_Löwdin_charge_e": 0.15, "back_bonds_an_atom": {"before": 9.0, "kept": 9.0}, "kept_back_bonds": {"to": "Ag", "length_Å": [2.881, 2.904], "ICOHP_eV": [-0.62, -0.58], "ICOBI": [0.099, 0.091]}}], "broken_back_bonds_in_the_cell": 0}, "levels_eV": {"work_function_before_and_after": {"r²SCAN+rVV10": [4.5, 4.88], "RPBE": [4.26, 4.64], "rev-vdW-DF2": [4.74, 5.09]}, "its_change": {"r²SCAN+rVV10": 0.37, "RPBE": 0.38, "rev-vdW-DF2": 0.35}}, "other_structures": {"others_that_r²SCAN+rVV10_relaxed_to_within_0.01_to_0.2_eV_a_cell": 2, "some_with_other_sites_or_bonds (which needn't be the next lowest)": [{"r²SCAN+rVV10_energy_above_this_one_eV_a_cell": 0.01, "added_atoms": "1 Cl bonded to 3 Ag, in an hcp hollow. Broken bonds of the surface's own: 0."}, {"r²SCAN+rVV10_energy_above_this_one_eV_a_cell": 0.06, "added_atoms": "1 Cl bonded to 3 Ag. Broken bonds of the surface's own: 20. New ones: 20."}]}, "structure": {"about": "Relaxed in r²SCAN+rVV10, in Cartesian Å, and without its 36 deepest atoms.", "cell": [[9.985, 0.0, 0.0], [-4.993, 8.648, 0.0], [0.0, 0.0, 29.0]], "added": ["Cl -0.02 5.74 13.37"], "others": ["Ag -0.88 4.24 11.40", "Ag -0.88 7.24 11.40", "Ag 1.72 5.74 11.40", "Ag 9.14 1.40 11.37", "Ag 6.62 2.85 11.37", "Ag 4.15 1.43 11.36", "Ag 4.16 7.19 11.36", "Ag -3.36 8.63 11.36", "Ag 4.16 4.29 11.36", "Ag 6.66 0.00 11.35", "Ag 6.61 5.74 11.35", "Ag 1.66 2.83 11.35", "Ag 0.81 4.31 9.05", "Ag -1.67 5.74 9.05", "Ag 8.32 2.87 9.05", "Ag 0.81 7.17 9.05", "Ag -1.67 8.61 9.05", "Ag 3.29 5.74 9.05", "Ag 5.81 1.41 9.01", "Ag 3.31 8.62 9.01", "Ag 3.31 2.86 9.01", "Ag 5.81 7.18 9.01", "Ag 0.82 1.42 9.01", "Ag 5.81 4.30 9.01"]}, "run_times": ["r²SCAN+rVV10 relaxation of the starting surface in our DFT code, with other functionals' single points (60 atoms): 1,035 s on 16 vCPUs (AMD EPYC).", "r²SCAN+rVV10 relaxations of a gas in our DFT code, with other functionals' single points, 6 runs (1 to 2 atoms): 29 to 343 s each on 8 vCPUs (AMD EPYC).", "relaxations with the treatment undone, on the learned potential PET-MAD-S (1.6): 62 s on 32 vCPUs (AMD EPYC 9755).", "r²SCAN+rVV10 relaxations of the surfaces that products leave behind, in our DFT code, with other functionals' single points, 2 runs (59 atoms): 558 to 1,708 s each on 32 vCPUs (AMD EPYC).", "basin hopping on the learned potentials PET-MAD-XS and PET-MAD-S (1.6), 2 runs (61 atoms): 518 to 733 s each on 16 vCPUs (AMD EPYC, Intel Xeon).", "r²SCAN+rVV10 relaxations of a coverage's candidates in our DFT code, with other functionals' single points (61 atoms): 1,916 s on 32 vCPUs (AMD EPYC).", "relaxations with a learned potential, and not DFT, 3 runs (61 atoms): 1 s each on one shared H100."]}